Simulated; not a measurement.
{"formula": "ScAuZn11", "space_group": "C2/m", "property": "electric field gradients and quadrupole couplings", "method": {"name": "r²SCAN", "program": "dft", "known_error": "These runs use's own PAW data, which differ from the ground state's."}, "notes": ["The gradients are for atoms at rest. Vzz is the tensor's principal value of largest size. A coupling is the size of eQVzz/h, for the isotope's tabulated quadrupole moment Q (Stone, IAEA, INDC(NDS)-0833, 2021). A site's number counts its element's sites in the structure's order.", "Spin–orbit coupling is left out, which can move the gradients at and beside Au. In our tests it moved some heavy elements' by next to nothing, and Bi's in Bi₂Se₃ by over half.", "At Sc, Zn1, Zn2, Zn3 and Zn4, a coarser mesh of k-points may change the gradient by up to a quarter, or by 0.04 × 10²¹ V/m² where it is small."], "caution": "Some of these results are doubtful; see the notes after them.", "values": {"sites": {"Sc": {"Vzz_1e21_V_per_m2": -0.51, "asymmetry": 0.7, "isotope": "45Sc", "quadrupole_coupling_size_MHz": 2.71, "highest_NQR_line_MHz": 0.551}, "Au": {"Vzz_1e21_V_per_m2": -5.54, "asymmetry": 0.93, "Vzz_axis": "at 71° to its shortest bond (to Zn)", "isotope": "197Au", "quadrupole_coupling_size_MHz": 73.3, "highest_NQR_line_MHz": 41.6}, "Zn1": {"Vzz_1e21_V_per_m2": -3.17, "asymmetry": 0.71, "isotope": "67Zn", "quadrupole_coupling_size_MHz": 9.37, "highest_NQR_line_MHz": 2.6}, "Zn2": {"Vzz_1e21_V_per_m2": -1.35, "asymmetry": 0.47, "isotope": "67Zn", "quadrupole_coupling_size_MHz": 3.99, "highest_NQR_line_MHz": 1.15}, "Zn3": {"Vzz_1e21_V_per_m2": 2.76, "asymmetry": 0.76, "isotope": "67Zn", "quadrupole_coupling_size_MHz": 8.15, "highest_NQR_line_MHz": 2.24}, "Zn4": {"Vzz_1e21_V_per_m2": 3.27, "asymmetry": 0.7, "isotope": "67Zn", "quadrupole_coupling_size_MHz": 9.65, "highest_NQR_line_MHz": 2.68}}}, "structure": {"cell": {"a": 5.124, "b": 12.388, "c": 6.695, "beta": 112.41}, "sites": [["Sc", "2a", 0, 0, 0], ["Au", "2c", 0, 0, 0.5], ["Zn", "2d", 0, 0.5, 0.5], ["Zn", "4e", 0.25, 0.25, 0], ["Zn", "8j", 0.0958, 0.3924, 0.2091], ["Zn", "8j", 0.1812, 0.1778, 0.3497]], "relaxed_in": "r²SCAN", "starting_structure": "a calculated one from the Alexandria database"}, "ground_state": {"method": "r²SCAN", "program": "dft", "energy_above_hull_meV_per_atom": 23, "magnetic_order": "none"}, "notes_on_the_results": {"notes": ["At Au, a coarser mesh of k-points changes the gradient by 7%.", "By Löwdin's projections in the DFT code, Au's d orbitals hold 9.75 electrons, and dxy + dx²−y² − (dxz + dyz)/2 − dz² is +0.01, with z along the axis of Vzz. These counts move charge from anions to cations, so they compare only between sites with like neighbours, and to about 0.03 electron. A positive imbalance makes Vzz more positive, but uneven p orbitals, which aren't counted, often outweigh it.", "The gradient at Au is less sure than the known error says. Those of linear gold(I) were 11 to 38% too small, and those of square-planar gold(III) up to 1.9 mm/s off, most of all where the measured one is near zero.", "Where the asymmetry is near 1, Vzz's sign and axis say little."]}, "run_times": {"this_property": ["r²SCAN single point with electric field gradients (13 atoms, 1,120 k-points): 31 s on 16 vCPUs (Intel Xeon).", "r²SCAN single point with electric field gradients on a coarser k-mesh as a check (13 atoms, 450 k-points): 51 s on 4 vCPUs (Intel Xeon).", "r²SCAN single point (13 atoms, 450 k-points): 26 s on 16 vCPUs (AMD EPYC).", "Together these used 19 vCPU-minutes."]}}